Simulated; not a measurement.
{"material": "amorphous SiO₂/largely crystalline HfO₂ with an oxide layer of 50% La and 50% Lu, at 3.6×10¹⁴ cations/cm²", "family": "thinner and thicker dipole layers between amorphous silica and largely crystalline hafnia", "design": {"dopant": "Lu", "codopant": "La", "share": 50, "cations": 4}, "added_cations_1e14_per_cm2": {"La": 1.81, "Lu": 1.81}, "method": "Learned potentials made this structure. NEP89 quenched the two films, and PET-MAD relaxed them, and then, with every mass set to 25 u, melted the middle of the stack at 5000 K, held it at 3200 K for 4.5 ps, cooled it to 1400 K in 9 ps and then to 100 K, and relaxed it. r²SCAN at 500 eV (PAW, Γ point, dipole correction) then relaxed it for up to 12 steps, towards 0.12 eV/Å. Atoms tagged 0 stayed where the potentials put them, and those tagged 2 moved as one body. The undoped stacks' and crystalline oxides' values were calculated beforehand in the DFT code, with the same PAW files. A threshold shift is the vacuum step of a blank, which is the same stack with a layer of HfO₂, less this stack's. The blank's layer has as many cations as this one. What HSE06 adds to the blank is taken from a blank with eight. No cell was tested for whether bonds still join the silica to the hafnia.", "check_against_measurements": "At this dose the method failed its check. With La, Al and Y, mean shifts from the blank were 0.165 V off, where predicting no shift gives 0.166, though the three came out in the measured order. From the stack with no layer, which wasn't the check's zero, they were 0.05 V off. The measured values were interpolated or scaled from other doses, and the other elements and quantities are unchecked at this one. Measured with La alone, in other stacks: −55 mV for each 10¹⁴/cm² (Suarez-Segovia et al., IEEE Electron Device Letters), and −0.35 V from a cap of unknown dose (Sato et al., VLSI Symposium 2008). No measured shift was compared for Lu.", "limits": "There is no silicon channel, gate metal or fixed charge, and the layer was put at the interface by hand. The potentials have no explicit long-range electrostatics. PET-MAD's energies favour large dipoles more than r²SCAN's do, so it probably exaggerates differences between layers. The slab's free faces can set its gap. The melt's height is fixed by an assumed volume for each oxide, which the added thickness mostly repeats.", "note": "This is one small glass. Its step scatters from glass to glass by 0.6 to 1.2 V, depending on the layer, so only the mean of many is a prediction. A state's shares are as the DFT code divides it among the atoms, and another division would give other shares.", "zero_of_the_shifts": "The blank only adds HfO₂ to HfO₂, which should shift nothing, yet its vacuum step lies 0.21 ± 0.05 V from that of the stack with no layer, for an unknown cause. So the zero of these shifts is unsure by about that much, and those from the blank were mostly more negative than the measured ones.", "threshold_shift_of_all_cells_V": {"mean": -0.319, "standard_error": 0.07, "cells": 128, "mean_from_the_stack_with_no_layer": -0.106}, "r2SCAN": {"vacuum_step_hafnia_less_silica_eV": -0.645, "slab_gap_eV": 4.106, "highest_filled_state_shares": {"O": 0.94, "Si": 0.0, "Hf": 0.05, "Lu": 0.0, "La": 0.0}, "lowest_empty_state_shares": {"O": 0.38, "Si": 0.0, "Hf": 0.62, "Lu": 0.0, "La": 0.0}, "threshold_shift_V": -0.668, "largest_force_left_eV_per_angstrom": 0.08, "dopants": {"La": {"effective_coordination_number": 5.7, "oxygen_bond_angstrom": 2.455, "share_of_its_oxygens_on_Si": 0.3, "share_of_its_oxygens_on_Hf": 0.8}, "Lu": {"effective_coordination_number": 4.86, "oxygen_bond_angstrom": 2.161, "share_of_its_oxygens_on_Si": 0.7, "share_of_its_oxygens_on_Hf": 0.5}}, "Si_O_Si_bridges": 43, "oxygens_on_one_Si": 10, "O_O_bonds": 0}, "structure_from_the_learned_potentials": {"cell_angstrom": [10.5, 10.5, 28.0], "elements": "O Si O Si O O O Si Si Si Si O O O O O O O Si O O O O O O O O Si Si O O O Si Si Si Si O O O O O Si O Si Si O O Si O O O Si Si Si O O Si O O O O O O O O O O Si Si O O Si O O O O Hf O Hf O Hf O O O O O O O Hf O O O O Hf O Hf Hf Hf Hf Hf O O O O O O O O Hf Hf O O O O O O O O Hf Hf O O Hf O Hf O O Hf O Hf O Hf O O Hf O Hf O Hf Hf O Hf O O Lu O O La Lu O O La O O", "tags": "1110001101110111100011001101110100101100111100011110000000010000010000011221121111111212211212212211222212111121112221121222222221121121221211221111111111", "positions_angstrom": [[4.803, 6.525, 11.634], [5.074, 1.128, 14.536], [7.645, 2.394, 10.375], [8.991, 2.382, 6.49], [5.299, 9.043, 7.389], [9.316, 6.219, 5.404], [8.061, 9.168, 12.082], [9.093, 10.291, 11.607], [4.609, 7.704, 7.972], [4.112, 2.81, 12.052], [8.727, 2.68, 11.61], [1.928, 10.442, 10.386], [9.418, 9.768, 7.752], [5.498, 2.143, 15.761], [6.978, 5.583, 10.086], [0.686, 5.544, 11.799], [4.324, 5.276, 9.514], [3.86, 3.095, 8.278], [1.38, 1.75, 6.849], [6.755, 5.609, 5.397], [5.197, 3.925, 11.495], [4.467, 7.945, 9.554], [10.026, 8.776, 5.403], [5.055, 3.831, 6.138], [8.25, 3.721, 12.731], [8.832, 0.224, 9.997], [8.08, 2.36, 7.844], [4.143, 7.984, 11.13], [2.738, 4.157, 14.503], [10.152, 3.191, 10.922], [10.437, 7.407, 7.602], [8.983, 1.239, 12.368], [5.292, 5.45, 6.07], [2.692, 6.386, 6.421], [2.771, 1.047, 9.588], [8.342, 5.941, 9.03], [2.404, 8.056, 11.371], [9.669, 5.453, 9.795], [0.071, 2.704, 6.763], [8.96, 0.892, 5.786], [1.809, 4.293, 9.76], [1.174, 9.139, 10.877], [1.276, 4.857, 14.51], [0.398, 4.595, 10.546], [9.948, 10.167, 6.254], [8.339, 5.241, 7.589], [8.464, 3.611, 5.571], [7.822, 1.294, 9.164], [2.968, 3.521, 12.996], [0.101, 9.676, 11.964], [4.936, 1.872, 13.063], [4.161, 2.634, 6.756], [5.199, 0.071, 7.904], [8.218, 5.172, 5.97], [0.951, 0.298, 6.251], [2.693, 2.35, 6.084], [10.4, 7.28, 5.971], [2.547, 5.174, 7.514], [3.906, 0.121, 8.883], [0.169, 8.448, 9.813], [8.208, 7.57, 8.871], [5.4, 6.366, 7.437], [3.919, 6.022, 5.387], [6.625, 0.3, 8.612], [1.715, 1.569, 8.413], [3.395, 2.054, 10.758], [4.995, 1.237, 6.778], [9.597, 8.398, 8.602], [3.162, 4.442, 8.842], [3.12, 7.67, 7.315], [1.366, 6.71, 5.57], [5.436, 5.312, 10.685], [10.333, 1.936, 16.091], [1.769, 9.669, 22.609], [1.77, 6.171, 22.613], [3.216, 2.33, 18.164], [1.379, 2.676, 17.22], [1.767, 2.668, 22.609], [1.717, 7.979, 18.545], [5.653, 7.365, 16.332], [3.518, 0.349, 18.563], [8.002, 9.515, 18.818], [0.339, 2.803, 18.963], [8.115, 0.551, 16.681], [5.439, 10.257, 18.688], [4.174, 4.421, 20.599], [1.695, 6.926, 16.756], [9.424, 4.426, 20.598], [2.92, 7.919, 22.185], [0.42, 9.671, 15.236], [8.027, 5.932, 18.283], [9.427, 7.918, 20.6], [7.196, 7.022, 14.131], [2.916, 0.919, 22.182], [6.695, 0.921, 20.796], [9.308, 4.258, 18.528], [0.334, 9.669, 21.08], [5.585, 6.17, 21.084], [8.911, 7.785, 18.562], [7.288, 6.272, 16.08], [9.42, 0.925, 20.597], [1.449, 4.421, 20.795], [9.46, 9.673, 22.548], [9.458, 2.673, 22.549], [9.088, 7.449, 16.537], [9.462, 6.17, 22.555], [0.08, 7.055, 14.015], [3.681, 5.497, 14.552], [0.055, 6.113, 15.803], [7.178, 0.832, 18.468], [6.699, 4.422, 20.793], [8.828, 5.112, 15.149], [5.756, 2.51, 18.826], [0.164, 4.447, 17.036], [4.17, 0.92, 20.599], [7.021, 6.17, 22.612], [4.211, 9.672, 22.557], [6.472, 4.455, 16.353], [4.817, 3.462, 17.272], [8.166, 0.921, 22.181], [8.204, 2.766, 18.014], [4.211, 6.168, 22.553], [8.17, 7.92, 22.183], [1.454, 7.92, 20.793], [2.916, 4.418, 22.183], [7.018, 2.672, 22.61], [6.701, 7.919, 20.795], [5.581, 2.672, 21.083], [7.02, 9.669, 22.61], [2.387, 9.629, 15.524], [2.36, 9.63, 19.494], [5.582, 9.669, 21.084], [3.64, 0.456, 14.869], [0.215, 6.49, 18.996], [0.331, 2.671, 21.08], [3.996, 5.271, 17.472], [8.168, 4.421, 22.183], [1.445, 0.92, 20.793], [10.105, 0.053, 16.722], [0.333, 6.172, 21.084], [1.699, 0.551, 17.168], [3.805, 6.782, 16.187], [4.176, 7.926, 20.602], [4.208, 2.67, 22.552], [6.434, 8.875, 13.333], [2.91, 3.232, 15.807], [0.092, 9.081, 18.257], [8.03, 2.752, 15.465], [1.944, 6.591, 13.219], [3.232, 8.839, 17.221], [2.989, 8.014, 14.546], [8.835, 6.029, 12.872], [4.814, 9.089, 12.012], [6.301, 0.113, 14.392]]}, "structure_after_r2SCAN": {"cell_angstrom": [10.5, 10.5, 28.0], "elements": "O Si O Si O O O Si Si Si Si O O O O O O O Si O O O O O O O O Si Si O O O Si Si Si Si O O O O O Si O Si Si O O Si O O O Si Si Si O O Si O O O O O O O O O O Si Si O O Si O O O O Hf O Hf O Hf O O O O O O O Hf O O O O Hf O Hf Hf Hf Hf Hf O O O O O O O O Hf Hf O O O O O O O O Hf Hf O O Hf O Hf O O Hf O Hf O Hf O O Hf O Hf O Hf Hf O Hf O O Lu O O La Lu O O La O O", "tags": "1110001101110111100011001101110100101100111100011110000000010000010000011221121111111212211212212211222212111121112221121222222221121121221211221111111111", "positions_angstrom": [[4.776, 6.601, 11.608], [5.01, 1.173, 14.446], [7.627, 2.398, 10.343], [8.991, 2.382, 6.49], [5.299, 9.043, 7.389], [9.316, 6.219, 5.404], [7.989, 9.184, 12.142], [9.024, 10.281, 11.635], [4.609, 7.704, 7.972], [4.175, 2.869, 11.994], [8.723, 2.667, 11.552], [1.902, 10.535, 10.414], [9.418, 9.768, 7.752], [5.425, 2.08, 15.754], [6.971, 5.631, 10.065], [0.772, 5.546, 11.653], [4.286, 5.32, 9.517], [3.86, 3.095, 8.278], [1.38, 1.75, 6.849], [6.755, 5.609, 5.397], [5.242, 3.99, 11.442], [4.493, 7.966, 9.533], [10.026, 8.776, 5.403], [5.055, 3.831, 6.138], [8.237, 3.736, 12.628], [8.799, 0.206, 10.01], [8.08, 2.36, 7.844], [4.133, 8.062, 11.089], [2.715, 4.308, 14.308], [10.155, 3.155, 10.872], [10.437, 7.407, 7.602], [8.941, 1.254, 12.364], [5.292, 5.45, 6.07], [2.692, 6.386, 6.421], [2.792, 1.078, 9.585], [8.342, 5.941, 9.03], [2.4, 8.129, 11.263], [9.649, 5.424, 9.794], [0.071, 2.704, 6.763], [8.96, 0.892, 5.786], [1.791, 4.194, 9.685], [1.151, 9.214, 10.848], [1.228, 4.928, 14.307], [0.416, 4.543, 10.482], [9.948, 10.167, 6.254], [8.339, 5.241, 7.589], [8.464, 3.611, 5.571], [7.816, 1.283, 9.159], [2.992, 3.583, 12.862], [0.056, 9.699, 11.93], [5.066, 2.019, 13.025], [4.161, 2.634, 6.756], [5.199, 0.071, 7.904], [8.218, 5.172, 5.97], [0.951, 0.298, 6.251], [2.693, 2.35, 6.084], [10.4, 7.28, 5.971], [2.547, 5.174, 7.514], [3.906, 0.121, 8.883], [0.179, 8.47, 9.79], [8.208, 7.57, 8.871], [5.4, 6.366, 7.437], [3.919, 6.022, 5.387], [6.625, 0.3, 8.612], [1.715, 1.569, 8.413], [3.47, 2.077, 10.721], [4.995, 1.237, 6.778], [9.597, 8.398, 8.602], [3.162, 4.442, 8.842], [3.12, 7.67, 7.315], [1.366, 6.71, 5.57], [5.425, 5.388, 10.67], [10.273, 2.082, 15.751], [1.618, 9.772, 22.221], [1.618, 6.274, 22.226], [3.082, 2.518, 17.924], [1.282, 2.828, 16.924], [1.616, 2.772, 22.222], [1.62, 8.102, 18.215], [5.683, 7.642, 15.678], [3.387, 0.513, 18.226], [7.87, 9.651, 18.412], [0.16, 2.854, 18.597], [8.062, 0.664, 16.291], [5.291, 10.375, 18.288], [4.023, 4.525, 20.212], [1.675, 7.054, 16.426], [9.272, 4.53, 20.211], [2.768, 8.023, 21.797], [0.322, 9.791, 14.953], [7.886, 6.035, 17.892], [9.276, 8.022, 20.212], [7.152, 6.822, 13.734], [2.765, 1.023, 21.794], [6.543, 1.025, 20.408], [9.169, 4.355, 18.156], [0.182, 9.772, 20.692], [5.433, 6.274, 20.696], [8.779, 7.913, 18.182], [7.213, 6.283, 15.718], [9.269, 1.029, 20.209], [1.298, 4.525, 20.407], [9.309, 9.776, 22.16], [9.307, 2.777, 22.162], [8.985, 7.562, 16.177], [9.31, 6.274, 22.168], [0.059, 7.141, 13.775], [3.61, 5.679, 14.32], [0.004, 6.239, 15.576], [7.004, 0.939, 18.018], [6.547, 4.526, 20.406], [8.815, 5.16, 14.961], [5.642, 2.65, 18.529], [0.158, 4.585, 16.796], [4.019, 1.024, 20.212], [6.87, 6.274, 22.225], [4.06, 9.775, 22.17], [6.318, 4.52, 15.918], [4.718, 3.644, 17.03], [8.014, 1.025, 21.794], [8.061, 2.89, 17.608], [4.06, 6.272, 22.165], [8.019, 8.023, 21.796], [1.302, 8.024, 20.406], [2.765, 4.522, 21.796], [6.866, 2.776, 22.223], [6.55, 8.023, 20.408], [5.429, 2.775, 20.696], [6.868, 9.773, 22.222], [2.285, 9.785, 15.217], [2.26, 9.741, 19.135], [5.43, 9.773, 20.697], [3.481, 0.672, 14.588], [0.073, 6.619, 18.601], [0.18, 2.775, 20.693], [4.116, 5.582, 17.219], [8.017, 4.525, 21.795], [1.294, 1.024, 20.405], [10.028, 0.206, 16.423], [0.182, 6.275, 20.696], [1.631, 0.686, 16.848], [3.822, 7.04, 15.901], [4.024, 8.03, 20.215], [4.056, 2.774, 22.164], [6.288, 8.772, 13.386], [2.945, 3.438, 15.633], [-0.018, 9.207, 17.932], [7.952, 2.807, 15.075], [1.945, 6.695, 13.047], [3.172, 8.968, 16.875], [2.979, 8.212, 14.24], [8.877, 6.066, 12.604], [4.8, 9.188, 11.936], [6.15, 0.081, 14.332]]}, "run_times": ["melt and quench of 2 cells with the learned potential PET-MAD, 64 runs (154 atoms): 2,233 to 4,545 s each on 4 vCPUs (AMD EPYC, Intel Xeon).", "r²SCAN relaxation, 128 runs (154 atoms): 103 to 852 s each on 16 vCPUs (AMD EPYC, Intel Xeon).", "HSE06 single point, 4 runs (154 atoms): 422 to 694 s each on 16 vCPUs (AMD EPYC)."]}